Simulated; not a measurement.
{"formula": "NaICl6", "space_group": "C2/c", "property": "Bader charges", "method": {"name": "r²SCAN+rVV10, with Bader's analysis of the density", "program": "our DFT code", "known_error": "In our tests on over 100 crystals, our DFT code's and VASP's mean charges of an element differed by 0.01 e in the median, and by about 0.3 e at most, in perchlorates, where our DFT code's match a calculation with all the electrons."}, "notes": ["A Bader charge is not an oxidation state: in a salt it's usually smaller, and in an alloy it also counts how the atoms share the space.", "Our own script averages the atoms' charges, and gives any maximum of the density on a bond between two like atoms of a non-metal or metalloid to those atoms.", "The values leave out spin–orbit coupling.", "The remaining notes are on the crystal's structure and ground state.", "The gap of a halide in r²SCAN+rVV10 is typically 25 to 35% too narrow, by our tests.", "With spin–orbit coupling a gap in r²SCAN+rVV10 is usually too narrow, so it needn't be nearer the real one than the gap without."], "caution": "The crystal's structure or ground state is in some doubt; see the notes after the results.", "values": {"mean_charges_e": {"Na": 0.9, "I": 1.79, "Cl": -0.45}, "mean_basin_volumes_Å3": {"Na": 10.3, "I": 16.9, "Cl": 31.6}}, "structure": {"cell": {"a": 9.714, "b": 7.886, "c": 11.527, "beta": 99.25}, "sites": [["Na", "4e", 0, 0.533, 0.25], ["I", "4c", 0.25, 0.25, 0], ["Cl", "8f", 0.0166, 0.1638, 0.8977], ["Cl", "8f", 0.1691, 0.2426, 0.1967], ["Cl", "8f", 0.177, 0.4486, 0.4706]], "relaxed_in": "r²SCAN+rVV10", "starting_structure": "a calculated one from the Alexandria database"}, "ground_state": {"method": "r²SCAN+rVV10", "program": "our DFT code", "energy_above_hull_meV_per_atom": 30, "magnetic_order": "none"}, "notes_on_the_results": {"notes": ["The remaining notes are on the crystal's structure and ground state.", "The crystal's relaxation moved far from the starting structure."]}, "run_times": {"this_property": ["Our DFT code, r²SCAN+rVV10 single point with Bader charges (16 atoms, 96 k-points): 15 s on 16 vCPUs (Intel Xeon)."]}}